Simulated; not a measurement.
{"formula": "ZrH2", "space_group": "I4/mmm", "property": "phonon-limited electrical resistivity", "method": {"name": "Harmonic phonons and their coupling to the electrons by linear response in r²SCAN, without spin–orbit coupling, and then the Boltzmann equation, whose result our own script scales to the converged plasma energy", "program": "dft", "known_error": "In our tests it gave 0.35 to 1.6 times the measured resistivities of 37 compounds, and typically 0.85 times."}, "notes": ["The mesh of phonons stands for a supercell 13 Å wide. The electrons' smearing of 0.4 eV, with which the phonons were calculated, can hide a weak charge-density wave. For the sums over the Fermi surface, the phonons and their coupling were interpolated onto a much denser mesh.", "The resistivity that is given without an axis is the inverse of the conductivity's mean over directions, the mean free path is a mean too, and the plasma energy a root mean square.", "The mean free path isn't scaled to the converged plasma energy, and its convergence with the mesh for the Fermi surface wasn't checked. With an eighth of the points on the mesh for the Fermi surface, the resistivity comes out within 1%, and the wire's differs by under 1%. The full mesh's density of states is within 3% of the converged one. The phonons' own mesh wasn't refined.", "In our tests on 20 superconductors, λ in r²SCAN was typically 1.5 times the value inferred from experiment."], "values": {"resistivity_300K_microohm_cm": 15, "resistivity_by_axis_300K_microohm_cm": {"a": 16, "c": 15}, "resistivity_rise_300K_percent_per_K": 0.4, "resistivity_77K_microohm_cm": 2.5, "resistivity_of_8nm_wire_along_best_of_three_axes_300K_microohm_cm": 37, "current_weighted_mean_free_path_300K_nm": 14, "drude_lifetime_300K_fs": 23, "electronic_thermal_conductivity_by_wiedemann_franz_300K_W_per_m_K": 48, "plasma_energy_eV": 3.7, "plasma_energy_by_axis_eV": {"a": 3.7, "c": 3.8}, "root_mean_square_fermi_speed_1e6_m_per_s": 0.53, "states_of_both_spins_at_fermi_level_per_eV_per_atom": 0.18, "electron_phonon_coupling_lambda": 0.22, "transport_electron_phonon_coupling": 0.23, "phonon_energy_below_which_half_of_the_transport_coupling_lies_meV": 18, "phonon_energy_below_which_half_of_the_resistivity_at_77K_lies_meV": 13}, "structure": {"cell": {"a": 3.521, "c": 4.433}, "sites": [["Zr", "2a", 0, 0, 0], ["H", "4d", 0, 0.5, 0.25]], "relaxed_in": "r²SCAN", "starting_structure": "a measured one, of the deuterated compound, from the Crystallography Open Database"}, "ground_state": {"method": "r²SCAN", "program": "dft", "energy_above_hull_meV_per_atom": 0, "magnetic_order": "none"}, "notes_on_the_results": {"notes": ["In μΩ cm, the resistivity is 1207 times the transport coupling, λ_tr, over the square of the plasma energy in eV, times 0.79 for how fully 300 K excites the phonons, and times 0.98 for the rest: the current favours the states that scatter least, and the bands change within kT of the Fermi level. The rise with temperature and the value at 77 K are by Ziman's formula, which at 77 K lay 10 to 80% above the full Boltzmann equation in our tests.", "The wire is a square one along c, the best of three directions at right angles, whose walls scatter every electron diffusely. Wires in other directions may differ: in our two tests on cubic metals, they gave up to 7% more in NiAl, and about twice as much in ReO₃."]}, "run_times": {"this_property": ["r²SCAN single point (3 atoms, 7×7×7 k-mesh): 3 s on 4 vCPUs (Intel Xeon).", "r²SCAN relaxation (3 atoms, 11×11×11 k-mesh, 5 steps): 7 s on 4 vCPUs (Intel Xeon).", "r²SCAN relaxation (3 atoms, 20×20×20 k-mesh, 5 steps): 6 s on 16 vCPUs (Intel Xeon).", "r²SCAN DFPT electron–phonon coupling with its ground state, Boltzmann resistivity and Eliashberg equations (3 atoms, 12×12×12 k-mesh, 4×4×4 q-mesh, 30×30×30 fine k- and q-mesh): 4.4 min on 16 vCPUs (Intel Xeon).", "Together these used 73 vCPU-minutes."]}}